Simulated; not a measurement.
{"formula": "HgNpSnI6", "space_group": "P312", "property": "relaxed structure and formation energy", "method": {"name": "r²SCAN+rVV10", "program": "dft", "known_error": "On compounds of Pa to Cm in our tests, with or without rVV10, it missed over 50 measured formation enthalpies by 0.07 to 0.08 eV per atom and 147 volumes by 2.2% on average."}, "notes": ["A learned potential took the relaxation's first steps, and DFT finished it. No distortion of lower symmetry was looked for, except any that an order of spins or orbitals brings, so the crystal may be unstable against one.", "The values with spin–orbit coupling rest on a further run, with no atom moved and the spins started along c. All the others leave it out. With Pa to Cm we haven't tested the coupling's effect on the formation energy against measurement, and it can differ much between functionals and between programs.", "The hull is built from a list of measured and predicted phases of these elements, in the same method. Most of those were relaxed by a learned potential and then loosely by DFT, which in a few left the potential's cell as it was.", "In our tests the cohesive energies of Th to Cm missed by up to 1 eV per atom.", "Our list of phases has no other structure of this formula, so none was compared.", "A partly filled 5f shell has several states in r²SCAN, and a calculation can end in one that is up to 0.1 eV per atom above the lowest, with another gap and another ranking of the magnetic orders.", "The moments on neptunium are the spins alone, without the orbital moment, which opposes the spin and is usually as large or larger. The real moments on neptunium, and their order, may be quite different, or they may vanish.", "Neptunium has no stable isotope, so this crystal is radioactive.", "Its gap is called direct or indirect in the zone of the magnetic cell, which is twice as large as the crystal's primitive cell and folds its bands. r²SCAN puts the filled 5f levels of neptunium too high and the empty ones too low, so the real gap may be much wider than r²SCAN's, as it was by 1.5 to 2 eV in our tests of three dioxides.", "Its band edges weren't searched for again with spin–orbit coupling, so its gap with that may be too wide. Its two gaps alone don't show whether spin–orbit coupling has inverted the bands.", "r²SCAN+rVV10 can choose the wrong magnetic order, or give one to a crystal that really has none."], "caution": "Some of these results are doubtful; see the notes after them.", "values": {"formation_energy_eV_per_atom": -0.736, "energy_above_hull_meV_per_atom": 124, "cohesive_energy_eV_per_atom": 2.72, "band_gap_eV": 0.15, "gap_is_direct": false, "least_direct_gap_eV": 0.22, "density_g_per_cm3": 5.4, "volume_Å3_per_atom": 45.03, "magnetic_order": "antiferromagnetic", "kind_of_order_is_decided_in_this_method": true, "net_moment_μB_per_formula_unit": 0.0, "formation_energy_with_spin_orbit_eV_per_atom": -0.712, "band_gap_with_spin_orbit_eV": 0.21, "dimensions_of_bonding": 3, "is_polar": false, "nearest_neighbours_Å": {"Np–I": 3.02, "Sn–I": 3.15, "Hg–I": 3.48}, "neighbours": {"Hg": "6 I at 3.48 Å [HgI₆ octahedron]", "Np": "6 I at 3.02 Å [NpI₆ octahedron, angles 87 to 95°]", "Sn": "6 I at 3.15 Å [SnI₆ octahedron, angles 82 to 95°]", "I": "1 Np at 3.02 Å, 1 Sn at 3.15 Å and 1 Hg at 3.48 Å"}, "lowest_mixture_of_other_formulas": [{"formula": "NpI3", "space_group": "P6_3/m", "share_of_atoms": 0.444, "formation_energy_eV_per_atom": -1.396, "structure_is_by_analogy": true}, {"formula": "SnI2", "space_group": "P3m1", "share_of_atoms": 0.333, "formation_energy_eV_per_atom": -0.523, "structure_is_by_analogy": true}, {"formula": "HgI", "space_group": "I4/mmm", "share_of_atoms": 0.222, "formation_energy_eV_per_atom": -0.295, "structure_is_from": "the Materials Project"}], "energy_above_that_mixture_meV_per_atom": 124}, "structure": {"cell": {"a": 7.921, "c": 7.458}, "sites": [["Hg", "1a", 0, 0, 0], ["Np", "1d", "1/3", "2/3", 0.5], ["Sn", "1f", "2/3", "1/3", 0.5], ["I", "6l", 0.0133, 0.3688, 0.2646]], "relaxed_in": "r²SCAN+rVV10", "before_relaxation": {"source": "a calculated one from the Alexandria database", "space_group": "P312", "cell": {"a": 7.952, "c": 9.033}, "sites": [["Hg", "1a", 0, 0, 0], ["Np", "1d", "1/3", "2/3", 0.5], ["Sn", "1f", "2/3", "1/3", 0.5], ["I", "6l", 0.0156, 0.365, 0.3072]]}}, "notes_on_the_results": {"notes": ["The crystal's relaxation moved far from the starting structure.", "Through its 6 I, Hg shares corners with 6 Np and 6 Sn. Through its 6 I, Np shares edges with 3 Sn, and corners with 6 Hg. Through its 6 I, Sn shares edges with 3 Np, and corners with 6 Hg.", "The formation energy is relative to solid Hg, α-Np, grey Sn and solid I₂."]}, "run_times": {"relaxation_and_ground_state": ["The learned potential PET-OMat, first guess at the structure, which DFT may not use (9 atoms): 12 s on 4 vCPUs (Intel Xeon).", "r²SCAN+rVV10 single point, 4 runs (9 atoms, spin-polarised): from 2.1 min (96 k-points, light settings) to 5.0 min (3×3×3 k-mesh) on 4 vCPUs (Intel Xeon), summing to 13 min.", "r²SCAN+rVV10 single point, 8 runs (spin-polarised, light settings): from 25 s (18 atoms, 50 k-points) to 2.2 min (18 atoms, 48 k-points) on 16 vCPUs, summing to 9.5 min.", "r²SCAN+rVV10 relaxation, 5 runs (spin-polarised): from 81 s (9 atoms, 7×7×7 k-mesh, 2 steps) to 20 min (18 atoms, 162 k-points, 2 steps) on 16 vCPUs, summing to 38 min.", "r²SCAN+rVV10 single point with band energies, 3 runs (18 atoms, spin-polarised): from 2.6 min (16 k-points, bands at 12 k-points) to 15 min (162 k-points, bands at 87 k-points) on 16 vCPUs (Intel Xeon), summing to 25 min.", "r²SCAN+rVV10+SOC single point with band energies (18 atoms, 16 k-points, bands at 12 k-points): 30 min on 16 vCPUs (Intel Xeon).", "Together these used 28 vCPU-hours."]}}